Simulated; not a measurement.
{"material": "amorphous Si₀.₆Nb₀.₄O₂.₂ on 4H-SiC", "family": "amorphous insulators on GaN and silicon carbide", "design": {"channel": "4H-SiC", "host": "Si", "guest": "Nb", "share": 0.4, "nitrogen": 0}, "what": "one periodic stack of amorphous Si₀.₆Nb₀.₄O₂.₂ and 4H-SiC(0001), with two interfaces", "formula": "Nb12C120H24O78Si138", "method": "Quenched from the melt with the learned potential PET-MAD, and partly relaxed in r²SCAN with the channel's inner planes held. The barriers use this stack's line-up, HSE06 edges for the channel, and dielectric-dependent PBE0 edges for the vibrating glass. The channel is two mirrored halves, whose backs are capped with hydrogen and face each other across a gap.", "check_against_measurements": {"summary": "Barriers for holes were compared with 18 photoemission values from three groups, mostly of simple oxides on GaN. A change of insulator within one group's values was 0.63 eV off, against 1.03 eV for predicting no change, but among the metal oxides alone it was hardly better than predicting no change. Barriers for electrons failed the same check (1.6 eV off, no better than no change), and oxynitrides, the interface's own dipole and the other properties are unchecked.", "properties": {"barrier for holes": {"bar": "missed, with an error in a change of 0.63 eV, where 0.5 was allowed and predicting no change gives 1.03", "least_change_taken_as_resolved": "0.65 eV"}}, "failed": {"barrier for electrons": "an error in a change of 1.63 eV, against a bar of 0.50 and 1.60 for predicting no change"}}, "known_limit": "Against 12 measured cases on GaN and SiC, ten of this method's conduction edges were within about 0.8 eV, as often high as low. MgO's was about 3 eV too low, and that of an oxide of Al and Ti 1.5 eV too high. So a change in the barrier for electrons between insulators was no better than predicting none.", "caveats": ["By our own rule, a cell is partly crystallised if its cations' strongest Bragg peak is over half a perfect crystal's. Glassy ones have 0.15 to 0.4 of it, and some lie between.", "The hybrid's gaps of these glasses can miss those of real films by about 2 eV either way. Silica's is 9.9 eV against a measured 8.9 (Afanas'ev and Stesmans, 2000), and MgO's barriers on GaN are 2.3 eV for holes and 0.1 for electrons, against a measured 1.2 and 2.8 (Supardan and colleagues, 2019)."], "against_photoemission": "This very pair wasn't compared. In the check's SiO₂ on 4H-SiC, the insulator's conduction edge over the channel's valence edge is 0.13 eV above one group's measured value, and the barrier for holes is 0.88 eV above one group's measured value. This design may miss by another amount.", "quench_ps": 13.8, "partly_crystallised": false, "strongest_bragg_peak_of_the_cations": 0.233, "barriers_ev": {"electrons": 0.666, "holes": 2.862}, "r2scan_gap_at_one_k_point_ev": 2.452, "largest_force_left_ev_angstrom": 0.106, "structure_from_learned_potential": {"lattice_angstrom": [[9.228, 5.328, 0.0], [-9.228, 5.328, 0.0], [0.0, 0.0, 46.563]], "sites_fractional": [["Si", 0.0068, 0.5129, 0.5909], ["Si", 0.1714, 0.8434, 0.5882], ["Si", 0.9969, 0.0053, 0.5883], ["Si", 0.169, 0.339, 0.5873], ["Si", 0.3354, 0.6697, 0.5886], ["Si", 0.3332, 0.1713, 0.5869], ["Si", 0.4971, 0.5045, 0.5877], ["Si", 0.6686, 0.8392, 0.5879], ["Si", 0.4986, 0.0068, 0.5887], ["Si", 0.6663, 0.3474, 0.5909], ["Si", 0.834, 0.6721, 0.5889], ["Si", 0.8313, 0.1691, 0.5885], ["C", 0.1703, 0.6743, 0.5757], ["C", 0.3348, 0.0058, 0.5733], ["C", 0.1652, 0.1699, 0.5749], ["C", 0.3336, 0.5051, 0.5732], ["C", 0.5006, 0.8389, 0.576], ["C", 0.5001, 0.3393, 0.575], ["C", 0.6665, 0.6702, 0.5753], ["C", 0.8327, 0.0047, 0.5734], ["C", 0.6663, 0.1762, 0.577], ["C", 0.8368, 0.506, 0.5762], ["C", 0.0008, 0.8384, 0.5759], ["C", 0.9999, 0.3402, 0.5768], ["Si", 0.1672, 0.6677, 0.5348], ["Si", 0.3336, 0.0006, 0.5338], ["Si", 0.1661, 0.1669, 0.5343], ["Si", 0.3335, 0.5009, 0.5337], ["Si", 0.4999, 0.8343, 0.5348], ["Si", 0.5004, 0.3343, 0.5345], ["Si", 0.6667, 0.6672, 0.5345], ["Si", 0.8332, 0.0007, 0.5339], ["Si", 0.6664, 0.1688, 0.5353], ["Si", 0.8341, 0.5005, 0.5351], ["Si", 1.0, 0.8341, 0.5348], ["Si", 0.9997, 0.3349, 0.5351], ["C", 0.1667, 0.5, 0.5211], ["C", 0.3333, 0.8333, 0.5211], ["C", 0.1667, 1.0, 0.5211], ["C", 0.3333, 0.3333, 0.5211], ["C", 0.5, 0.6667, 0.5211], ["C", 0.5, 0.1667, 0.5211], ["C", 0.6667, 0.5, 0.5211], ["C", 0.8333, 0.8333, 0.5211], ["C", 0.6667, 1.0, 0.5211], ["C", 0.8333, 0.3333, 0.5211], ["C", 0.0, 0.6667, 0.5211], ["C", 0.0, 0.1667, 0.5211], ["Si", 0.1667, 0.5, 0.4804], ["Si", 0.3333, 0.8333, 0.4804], ["Si", 0.1667, 1.0, 0.4804], ["Si", 0.3333, 0.3333, 0.4804], ["Si", 0.5, 0.6667, 0.4804], ["Si", 0.5, 0.1667, 0.4804], ["Si", 0.6667, 0.5, 0.4804], ["Si", 0.8333, 0.8333, 0.4804], ["Si", 0.6667, 1.0, 0.4804], ["Si", 0.8333, 0.3333, 0.4804], ["Si", 0.0, 0.6667, 0.4804], ["Si", 0.0, 0.1667, 0.4804], ["C", 0.1667, 0.6667, 0.4669], ["C", 0.3333, 0.0, 0.4669], ["C", 0.1667, 0.1667, 0.4669], ["C", 0.3333, 0.5, 0.4669], ["C", 0.5, 0.8333, 0.4669], ["C", 0.5, 0.3333, 0.4669], ["C", 0.6667, 0.6667, 0.4669], ["C", 0.8333, 0.0, 0.4669], ["C", 0.6667, 0.1667, 0.4669], ["C", 0.8333, 0.5, 0.4669], ["C", 0.0, 0.8333, 0.4669], ["C", 0.0, 0.3333, 0.4669], ["Si", 0.1667, 0.6667, 0.4263], ["Si", 0.3333, 0.0, 0.4263], ["Si", 0.1667, 0.1667, 0.4263], ["Si", 0.3333, 0.5, 0.4263], ["Si", 0.5, 0.8333, 0.4263], ["Si", 0.5, 0.3333, 0.4263], ["Si", 0.6667, 0.6667, 0.4263], ["Si", 0.8333, 0.0, 0.4263], ["Si", 0.6667, 0.1667, 0.4263], ["Si", 0.8333, 0.5, 0.4263], ["Si", 0.0, 0.8333, 0.4263], ["Si", 0.0, 0.3333, 0.4263], ["C", 1.0, 0.5, 0.4129], ["C", 0.1667, 0.8333, 0.4129], ["C", 0.0, 0.0, 0.4129], ["C", 0.1667, 0.3333, 0.4129], ["C", 0.3333, 0.6667, 0.4129], ["C", 0.3333, 0.1667, 0.4129], ["C", 0.5, 0.5, 0.4129], ["C", 0.6667, 0.8333, 0.4129], ["C", 0.5, 1.0, 0.4129], ["C", 0.6667, 0.3333, 0.4129], ["C", 0.8333, 0.6667, 0.4129], ["C", 0.8333, 0.1667, 0.4129], ["Si", 1.0, 0.5, 0.3722], ["Si", 0.1667, 0.8333, 0.3722], ["Si", 0.0, 0.0, 0.3722], ["Si", 0.1667, 0.3333, 0.3722], ["Si", 0.3333, 0.6667, 0.3722], ["Si", 0.3333, 0.1667, 0.3722], ["Si", 0.5, 0.5, 0.3722], ["Si", 0.6667, 0.8333, 0.3722], ["Si", 0.5, 1.0, 0.3722], ["Si", 0.6667, 0.3333, 0.3722], ["Si", 0.8333, 0.6667, 0.3722], ["Si", 0.8333, 0.1667, 0.3722], ["C", 0.1667, 0.6667, 0.3587], ["C", 0.3333, 0.0, 0.3587], ["C", 0.1667, 0.1667, 0.3587], ["C", 0.3333, 0.5, 0.3587], ["C", 0.5, 0.8333, 0.3587], ["C", 0.5, 0.3333, 0.3587], ["C", 0.6667, 0.6667, 0.3587], ["C", 0.8333, 0.0, 0.3587], ["C", 0.6667, 0.1667, 0.3587], ["C", 0.8333, 0.5, 0.3587], ["C", 0.0, 0.8333, 0.3587], ["C", 0.0, 0.3333, 0.3587], ["H", 0.1667, 0.6667, 0.3357], ["H", 0.3333, 0.0, 0.3357], ["H", 0.1667, 0.1667, 0.3357], ["H", 0.3333, 0.5, 0.3357], ["H", 0.5, 0.8333, 0.3357], ["H", 0.5, 0.3333, 0.3357], ["H", 0.6667, 0.6667, 0.3357], ["H", 0.8333, 0.0, 0.3357], ["H", 0.6667, 0.1667, 0.3357], ["H", 0.8333, 0.5, 0.3357], ["H", 0.0, 0.8333, 0.3357], ["H", 0.0, 0.3333, 0.3357], ["Si", 0.007, 0.5055, 1.0], ["Si", 0.169, 0.8324, 0.999], ["Si", 0.0016, 0.0042, 0.9999], ["Si", 0.1706, 0.3357, 0.0008], ["Si", 0.334, 0.6678, 0.0017], ["Si", 0.3363, 0.1724, 0.9994], ["Si", 0.5025, 0.5029, 0.0014], ["Si", 0.6639, 0.8375, 0.9982], ["Si", 0.4992, 0.9979, 0.001], ["Si", 0.669, 0.3312, 0.9993], ["Si", 0.8359, 0.6687, 0.0012], ["Si", 0.8352, 0.1727, 0.9991], ["C", 0.1686, 0.6693, 0.0148], ["C", 0.3333, 0.0031, 0.0123], ["C", 0.1685, 0.1681, 0.0138], ["C", 0.3352, 0.5013, 0.0146], ["C", 0.5009, 0.8335, 0.0145], ["C", 0.5047, 0.3355, 0.0134], ["C", 0.6691, 0.6719, 0.0126], ["C", 0.833, 0.0031, 0.012], ["C", 0.6678, 0.1668, 0.0137], ["C", 0.8352, 0.5, 0.0128], ["C", 0.0027, 0.8365, 0.0128], ["C", 0.0029, 0.3358, 0.0129], ["Si", 0.1669, 0.6672, 0.0545], ["Si", 0.3329, 0.0005, 0.0536], ["Si", 0.167, 0.1667, 0.0541], ["Si", 0.3333, 0.5001, 0.0546], ["Si", 0.5005, 0.8333, 0.0544], ["Si", 0.5009, 0.3332, 0.054], ["Si", 0.6669, 0.6681, 0.0538], ["Si", 0.8328, 0.0006, 0.0534], ["Si", 0.6669, 0.1667, 0.0541], ["Si", 0.8335, 0.4997, 0.0538], ["Si", 0.0009, 0.8341, 0.0538], ["Si", 0.0006, 0.3337, 0.0538], ["C", 0.1667, 0.5, 0.0675], ["C", 0.3333, 0.8333, 0.0675], ["C", 0.1667, 1.0, 0.0675], ["C", 0.3333, 0.3333, 0.0675], ["C", 0.5, 0.6667, 0.0675], ["C", 0.5, 0.1667, 0.0675], ["C", 0.6667, 0.5, 0.0675], ["C", 0.8333, 0.8333, 0.0675], ["C", 0.6667, 1.0, 0.0675], ["C", 0.8333, 0.3333, 0.0675], ["C", 0.0, 0.6667, 0.0675], ["C", 0.0, 0.1667, 0.0675], ["Si", 0.1667, 0.5, 0.1081], ["Si", 0.3333, 0.8333, 0.1081], ["Si", 0.1667, 1.0, 0.1081], ["Si", 0.3333, 0.3333, 0.1081], ["Si", 0.5, 0.6667, 0.1081], ["Si", 0.5, 0.1667, 0.1081], ["Si", 0.6667, 0.5, 0.1081], ["Si", 0.8333, 0.8333, 0.1081], ["Si", 0.6667, 1.0, 0.1081], ["Si", 0.8333, 0.3333, 0.1081], ["Si", 0.0, 0.6667, 0.1081], ["Si", 0.0, 0.1667, 0.1081], ["C", 0.1667, 0.6667, 0.1217], ["C", 0.3333, 0.0, 0.1217], ["C", 0.1667, 0.1667, 0.1217], ["C", 0.3333, 0.5, 0.1217], ["C", 0.5, 0.8333, 0.1217], ["C", 0.5, 0.3333, 0.1217], ["C", 0.6667, 0.6667, 0.1217], ["C", 0.8333, 0.0, 0.1217], ["C", 0.6667, 0.1667, 0.1217], ["C", 0.8333, 0.5, 0.1217], ["C", 0.0, 0.8333, 0.1217], ["C", 0.0, 0.3333, 0.1217], ["Si", 0.1667, 0.6667, 0.1622], ["Si", 0.3333, 0.0, 0.1622], ["Si", 0.1667, 0.1667, 0.1622], ["Si", 0.3333, 0.5, 0.1622], ["Si", 0.5, 0.8333, 0.1622], ["Si", 0.5, 0.3333, 0.1622], ["Si", 0.6667, 0.6667, 0.1622], ["Si", 0.8333, 0.0, 0.1622], ["Si", 0.6667, 0.1667, 0.1622], ["Si", 0.8333, 0.5, 0.1622], ["Si", 0.0, 0.8333, 0.1622], ["Si", 0.0, 0.3333, 0.1622], ["C", 1.0, 0.5, 0.1756], ["C", 0.1667, 0.8333, 0.1756], ["C", 0.0, 0.0, 0.1756], ["C", 0.1667, 0.3333, 0.1756], ["C", 0.3333, 0.6667, 0.1756], ["C", 0.3333, 0.1667, 0.1756], ["C", 0.5, 0.5, 0.1756], ["C", 0.6667, 0.8333, 0.1756], ["C", 0.5, 1.0, 0.1756], ["C", 0.6667, 0.3333, 0.1756], ["C", 0.8333, 0.6667, 0.1756], ["C", 0.8333, 0.1667, 0.1756], ["Si", 1.0, 0.5, 0.2163], ["Si", 0.1667, 0.8333, 0.2163], ["Si", 0.0, 0.0, 0.2163], ["Si", 0.1667, 0.3333, 0.2163], ["Si", 0.3333, 0.6667, 0.2163], ["Si", 0.3333, 0.1667, 0.2163], ["Si", 0.5, 0.5, 0.2163], ["Si", 0.6667, 0.8333, 0.2163], ["Si", 0.5, 1.0, 0.2163], ["Si", 0.6667, 0.3333, 0.2163], ["Si", 0.8333, 0.6667, 0.2163], ["Si", 0.8333, 0.1667, 0.2163], ["C", 0.1667, 0.6667, 0.2298], ["C", 0.3333, 0.0, 0.2298], ["C", 0.1667, 0.1667, 0.2298], ["C", 0.3333, 0.5, 0.2298], ["C", 0.5, 0.8333, 0.2298], ["C", 0.5, 0.3333, 0.2298], ["C", 0.6667, 0.6667, 0.2298], ["C", 0.8333, 0.0, 0.2298], ["C", 0.6667, 0.1667, 0.2298], ["C", 0.8333, 0.5, 0.2298], ["C", 0.0, 0.8333, 0.2298], ["C", 0.0, 0.3333, 0.2298], ["H", 0.1667, 0.6667, 0.2528], ["H", 0.3333, 0.0, 0.2528], ["H", 0.1667, 0.1667, 0.2528], ["H", 0.3333, 0.5, 0.2528], ["H", 0.5, 0.8333, 0.2528], ["H", 0.5, 0.3333, 0.2528], ["H", 0.6667, 0.6667, 0.2528], ["H", 0.8333, 0.0, 0.2528], ["H", 0.6667, 0.1667, 0.2528], ["H", 0.8333, 0.5, 0.2528], ["H", 0.0, 0.8333, 0.2528], ["H", 0.0, 0.3333, 0.2528], ["O", 0.1144, 0.3246, 0.7143], ["O", 0.6786, 0.5351, 0.9134], ["O", 0.5675, 0.9849, 0.7475], ["Si", 0.7387, 0.5305, 0.6464], ["O", 0.6871, 0.0042, 0.7949], ["O", 0.8273, 0.6654, 0.624], ["O", 0.6631, 0.5868, 0.6698], ["O", 0.3432, 0.2055, 0.9644], ["O", 0.1404, 0.9474, 0.7257], ["O", 0.9525, 0.1321, 0.7801], ["O", 0.414, 0.5997, 0.882], ["Si", 0.024, 0.5869, 0.6596], ["O", 0.0324, 0.546, 0.626], ["O", 0.304, 0.4737, 0.67], ["Si", 0.3097, 0.083, 0.7921], ["O", 0.4982, 0.9839, 0.9667], ["Nb", 0.9709, 0.1317, 0.6959], ["Nb", 0.6325, 0.818, 0.8031], ["O", 0.3327, 0.1569, 0.6217], ["O", 0.8854, 0.7477, 0.7076], ["O", 0.6908, 0.4832, 0.7176], ["O", 0.1931, 0.3498, 0.8742], ["Nb", 0.7658, 0.1176, 0.7574], ["O", 0.821, 0.3613, 0.9161], ["Si", 0.3352, 0.0175, 0.6357], ["Si", 0.8261, 1.0, 0.6362], ["O", 0.3432, 0.0459, 0.6695], ["O", 0.3502, 0.3863, 0.9191], ["O", 0.5134, 0.3694, 0.8694], ["Si", 0.3443, 0.3517, 0.9526], ["O", 0.026, 0.5189, 0.9652], ["O", 0.6197, 0.8449, 0.8995], ["Si", 0.4446, 0.3315, 0.7514], ["O", 0.8322, 0.8796, 0.8184], ["O", 0.3589, 0.8131, 0.9205], ["Si", 0.288, 0.4654, 0.8985], ["O", 0.8215, 0.9949, 0.6704], ["O", 0.9611, 0.578, 0.7374], ["Si", 0.5688, 0.7318, 0.8728], ["O", 0.4789, 0.5043, 0.623], ["Nb", 0.7748, 0.397, 0.7413], ["O", 0.6716, 0.2161, 0.8676], ["Si", 0.7452, 0.2437, 0.9422], ["O", 0.1915, 0.5166, 0.9165], ["O", 0.5533, 0.7882, 0.8411], ["O", 0.1939, 0.8703, 0.6232], ["Nb", 0.5476, 0.9011, 0.934], ["O", 0.4523, 0.4817, 0.7589], ["O", 0.8584, 0.06, 0.7298], ["O", 0.3368, 0.6452, 0.6237], ["O", 0.3567, 0.0403, 0.876], ["O", 0.8209, 0.1405, 0.6231], ["Nb", 0.0041, 0.0383, 0.9241], ["O", 0.4867, 0.4908, 0.9664], ["O", 0.0001, 0.015, 0.9649], ["Si", 0.7149, 0.6323, 0.7035], ["O", 0.4288, 0.1563, 0.8178], ["O", 0.0071, 0.2751, 0.6669], ["O", 0.1058, 0.5379, 0.6825], ["O", 0.4189, 0.074, 0.7253], ["Si", 0.333, 0.4982, 0.636], ["Nb", 0.1825, 0.6619, 0.9394], ["Si", 0.6604, 0.5147, 0.8783], ["O", 0.1739, 0.0874, 0.9135], ["O", 0.9737, 0.0065, 0.6231], ["O", 0.387, 0.2953, 0.7177], ["O", 0.1936, 0.357, 0.6218], ["O", 0.3163, 0.2044, 0.7705], ["O", 0.8929, 0.8376, 0.9131], ["O", 0.9524, 0.154, 0.9003], ["Nb", 0.8655, 0.664, 0.927], ["O", 0.2667, 0.795, 0.7308], ["Nb", 0.2887, 0.1046, 0.7034], ["O", 0.4867, 0.7315, 0.7727], ["Nb", 0.9907, 0.0532, 0.8104], ["O", 0.6491, 0.845, 0.9628], ["O", 0.3373, 0.963, 0.7768], ["Si", 0.5632, 0.652, 0.7551], ["O", 0.5903, 0.3303, 0.7612], ["O", 0.8358, 0.1934, 0.9636], ["O", 0.1936, 0.3373, 0.9656], ["O", 0.6862, 0.8551, 0.6229], ["Nb", 0.4837, 0.1828, 0.8568], ["Si", 0.142, 0.4089, 0.6842], ["O", 0.9548, 0.3603, 0.8681], ["O", 0.6735, 0.6621, 0.8664], ["Si", 0.3968, 0.9411, 0.7457], ["O", 0.0907, 0.749, 0.6742], ["O", 0.0293, 0.6629, 0.9152], ["O", 0.6607, 0.3841, 0.6255], ["O", 0.1177, 0.0966, 0.6861], ["O", 0.647, 0.0982, 0.9231], ["O", 0.8013, 0.4977, 0.8704], ["O", 0.6155, 0.6844, 0.7215], ["O", 0.328, 0.6679, 0.9668], ["O", 0.7635, 0.2455, 0.7216], ["O", 0.9948, 0.1573, 0.8433], ["Si", 0.8136, 0.3568, 0.8808], ["Si", 0.0207, 0.2537, 0.8715], ["O", 0.8518, 0.5059, 0.6657], ["O", 0.4765, 0.0107, 0.6237], ["O", 0.1682, 0.8119, 0.9643], ["O", 0.8171, 0.2981, 0.7736], ["O", 0.1502, 0.0198, 0.8069], ["Nb", 0.0707, 0.7514, 0.7153], ["O", 0.8382, 0.6682, 0.9658], ["O", 0.6772, 0.3171, 0.9637], ["O", 0.7003, 0.7138, 0.7774]]}, "structure_after_r2scan": {"lattice_angstrom": [[9.228, 5.328, 0.0], [-9.228, 5.328, 0.0], [0.0, 0.0, 46.563]], "sites_fractional": [["Si", 0.0052, 0.5065, 0.5901], ["Si", 0.1694, 0.8384, 0.5881], ["Si", 0.9959, 0.0016, 0.5883], ["Si", 0.1684, 0.3356, 0.5871], ["Si", 0.3345, 0.666, 0.5886], ["Si", 0.332, 0.167, 0.5873], ["Si", 0.4966, 0.5011, 0.5876], ["Si", 0.6676, 0.8358, 0.5878], ["Si", 0.4979, 0.0025, 0.5883], ["Si", 0.6643, 0.3407, 0.59], ["Si", 0.8314, 0.6666, 0.5894], ["Si", 0.8304, 0.1651, 0.5885], ["C", 0.1691, 0.6703, 0.5757], ["C", 0.3334, 0.0021, 0.5734], ["C", 0.1647, 0.1666, 0.5751], ["C", 0.3331, 0.5021, 0.5732], ["C", 0.4996, 0.8352, 0.5758], ["C", 0.4983, 0.3353, 0.575], ["C", 0.6659, 0.6672, 0.5754], ["C", 0.832, 0.0015, 0.5734], ["C", 0.6657, 0.1718, 0.5766], ["C", 0.8355, 0.5019, 0.5761], ["C", 0.9988, 0.8341, 0.5763], ["C", 0.999, 0.3356, 0.5765], ["Si", 0.1672, 0.6672, 0.5348], ["Si", 0.3334, 0.0001, 0.5339], ["Si", 0.1661, 0.1663, 0.5344], ["Si", 0.3335, 0.5005, 0.5338], ["Si", 0.4996, 0.8335, 0.5348], ["Si", 0.4997, 0.3335, 0.5345], ["Si", 0.6666, 0.6667, 0.5346], ["Si", 0.8331, 0.0002, 0.5339], ["Si", 0.6664, 0.168, 0.5351], ["Si", 0.8339, 0.5, 0.5351], ["Si", 0.9995, 0.8332, 0.535], ["Si", 0.9995, 0.3339, 0.5351], ["C", 0.1667, 0.5, 0.5211], ["C", 0.3333, 0.8333, 0.5211], ["C", 0.1667, 1.0, 0.5211], ["C", 0.3333, 0.3333, 0.5211], ["C", 0.5, 0.6667, 0.5211], ["C", 0.5, 0.1667, 0.5211], ["C", 0.6667, 0.5, 0.5211], ["C", 0.8333, 0.8333, 0.5211], ["C", 0.6667, 1.0, 0.5211], ["C", 0.8333, 0.3333, 0.5211], ["C", 0.0, 0.6667, 0.5211], ["C", 0.0, 0.1667, 0.5211], ["Si", 0.1667, 0.5, 0.4804], ["Si", 0.3333, 0.8333, 0.4804], ["Si", 0.1667, 1.0, 0.4804], ["Si", 0.3333, 0.3333, 0.4804], ["Si", 0.5, 0.6667, 0.4804], ["Si", 0.5, 0.1667, 0.4804], ["Si", 0.6667, 0.5, 0.4804], ["Si", 0.8333, 0.8333, 0.4804], ["Si", 0.6667, 1.0, 0.4804], ["Si", 0.8333, 0.3333, 0.4804], ["Si", 0.0, 0.6667, 0.4804], ["Si", 0.0, 0.1667, 0.4804], ["C", 0.1667, 0.6667, 0.4669], ["C", 0.3333, 0.0, 0.4669], ["C", 0.1667, 0.1667, 0.4669], ["C", 0.3333, 0.5, 0.4669], ["C", 0.5, 0.8333, 0.4669], ["C", 0.5, 0.3333, 0.4669], ["C", 0.6667, 0.6667, 0.4669], ["C", 0.8333, 0.0, 0.4669], ["C", 0.6667, 0.1667, 0.4669], ["C", 0.8333, 0.5, 0.4669], ["C", 0.0, 0.8333, 0.4669], ["C", 0.0, 0.3333, 0.4669], ["Si", 0.1667, 0.6667, 0.4263], ["Si", 0.3333, 0.0, 0.4263], ["Si", 0.1667, 0.1667, 0.4263], ["Si", 0.3333, 0.5, 0.4263], ["Si", 0.5, 0.8333, 0.4263], ["Si", 0.5, 0.3333, 0.4263], ["Si", 0.6667, 0.6667, 0.4263], ["Si", 0.8333, 0.0, 0.4263], ["Si", 0.6667, 0.1667, 0.4263], ["Si", 0.8333, 0.5, 0.4263], ["Si", 0.0, 0.8333, 0.4263], ["Si", 0.0, 0.3333, 0.4263], ["C", 1.0, 0.5, 0.4129], ["C", 0.1667, 0.8333, 0.4129], ["C", 0.0, 0.0, 0.4129], ["C", 0.1667, 0.3333, 0.4129], ["C", 0.3333, 0.6667, 0.4129], ["C", 0.3333, 0.1667, 0.4129], ["C", 0.5, 0.5, 0.4129], ["C", 0.6667, 0.8333, 0.4129], ["C", 0.5, 1.0, 0.4129], ["C", 0.6667, 0.3333, 0.4129], ["C", 0.8333, 0.6667, 0.4129], ["C", 0.8333, 0.1667, 0.4129], ["Si", 1.0, 0.5, 0.3722], ["Si", 0.1667, 0.8333, 0.3722], ["Si", 0.0, 0.0, 0.3722], ["Si", 0.1667, 0.3333, 0.3722], ["Si", 0.3333, 0.6667, 0.3722], ["Si", 0.3333, 0.1667, 0.3722], ["Si", 0.5, 0.5, 0.3722], ["Si", 0.6667, 0.8333, 0.3722], ["Si", 0.5, 1.0, 0.3722], ["Si", 0.6667, 0.3333, 0.3722], ["Si", 0.8333, 0.6667, 0.3722], ["Si", 0.8333, 0.1667, 0.3722], ["C", 0.1667, 0.6667, 0.3587], ["C", 0.3333, 0.0, 0.3587], ["C", 0.1667, 0.1667, 0.3587], ["C", 0.3333, 0.5, 0.3587], ["C", 0.5, 0.8333, 0.3587], ["C", 0.5, 0.3333, 0.3587], ["C", 0.6667, 0.6667, 0.3587], ["C", 0.8333, 0.0, 0.3587], ["C", 0.6667, 0.1667, 0.3587], ["C", 0.8333, 0.5, 0.3587], ["C", 0.0, 0.8333, 0.3587], ["C", 0.0, 0.3333, 0.3587], ["H", 0.1667, 0.6667, 0.3357], ["H", 0.3333, 0.0, 0.3357], ["H", 0.1667, 0.1667, 0.3357], ["H", 0.3333, 0.5, 0.3357], ["H", 0.5, 0.8333, 0.3357], ["H", 0.5, 0.3333, 0.3357], ["H", 0.6667, 0.6667, 0.3357], ["H", 0.8333, 0.0, 0.3357], ["H", 0.6667, 0.1667, 0.3357], ["H", 0.8333, 0.5, 0.3357], ["H", 0.0, 0.8333, 0.3357], ["H", 0.0, 0.3333, 0.3357], ["Si", 0.0058, 0.5013, 0.0003], ["Si", 0.1668, 0.8284, 0.9989], ["Si", 0.9993, 1.0, 0.0001], ["Si", 0.1686, 0.3326, 0.0011], ["Si", 0.3348, 0.6666, 0.0008], ["Si", 0.3338, 0.1683, 0.9995], ["Si", 0.5001, 0.4987, 0.0009], ["Si", 0.6633, 0.8339, 0.999], ["Si", 0.497, 0.9947, 0.0013], ["Si", 0.6675, 0.3262, 0.999], ["Si", 0.8332, 0.6639, 0.0012], ["Si", 0.8343, 0.1683, 0.9997], ["C", 0.1687, 0.6665, 0.0145], ["C", 0.3311, 0.9998, 0.0124], ["C", 0.1663, 0.1646, 0.0138], ["C", 0.3343, 0.4998, 0.0143], ["C", 0.4999, 0.8311, 0.0147], ["C", 0.5036, 0.3322, 0.0131], ["C", 0.6669, 0.6674, 0.0126], ["C", 0.8323, 0.9999, 0.0125], ["C", 0.6662, 0.1631, 0.0137], ["C", 0.8337, 0.4962, 0.0127], ["C", 0.0005, 0.8324, 0.0126], ["C", 0.0014, 0.3324, 0.0133], ["Si", 0.1672, 0.6668, 0.0543], ["Si", 0.3324, 0.9999, 0.0536], ["Si", 0.1665, 0.166, 0.0541], ["Si", 0.3333, 0.5002, 0.0544], ["Si", 0.5001, 0.8327, 0.0544], ["Si", 0.5009, 0.3328, 0.0538], ["Si", 0.6663, 0.667, 0.0538], ["Si", 0.8326, 0.0, 0.0536], ["Si", 0.6666, 0.166, 0.0541], ["Si", 0.8331, 0.4988, 0.0538], ["Si", 0.0006, 0.8334, 0.0537], ["Si", 0.0004, 0.3331, 0.054], ["C", 0.1667, 0.5, 0.0675], ["C", 0.3333, 0.8333, 0.0675], ["C", 0.1667, 1.0, 0.0675], ["C", 0.3333, 0.3333, 0.0675], ["C", 0.5, 0.6667, 0.0675], ["C", 0.5, 0.1667, 0.0675], ["C", 0.6667, 0.5, 0.0675], ["C", 0.8333, 0.8333, 0.0675], ["C", 0.6667, 1.0, 0.0675], ["C", 0.8333, 0.3333, 0.0675], ["C", 0.0, 0.6667, 0.0675], ["C", 0.0, 0.1667, 0.0675], ["Si", 0.1667, 0.5, 0.1081], ["Si", 0.3333, 0.8333, 0.1081], ["Si", 0.1667, 1.0, 0.1081], ["Si", 0.3333, 0.3333, 0.1081], ["Si", 0.5, 0.6667, 0.1081], ["Si", 0.5, 0.1667, 0.1081], ["Si", 0.6667, 0.5, 0.1081], ["Si", 0.8333, 0.8333, 0.1081], ["Si", 0.6667, 1.0, 0.1081], ["Si", 0.8333, 0.3333, 0.1081], ["Si", 0.0, 0.6667, 0.1081], ["Si", 0.0, 0.1667, 0.1081], ["C", 0.1667, 0.6667, 0.1217], ["C", 0.3333, 0.0, 0.1217], ["C", 0.1667, 0.1667, 0.1217], ["C", 0.3333, 0.5, 0.1217], ["C", 0.5, 0.8333, 0.1217], ["C", 0.5, 0.3333, 0.1217], ["C", 0.6667, 0.6667, 0.1217], ["C", 0.8333, 0.0, 0.1217], ["C", 0.6667, 0.1667, 0.1217], ["C", 0.8333, 0.5, 0.1217], ["C", 0.0, 0.8333, 0.1217], ["C", 0.0, 0.3333, 0.1217], ["Si", 0.1667, 0.6667, 0.1622], ["Si", 0.3333, 0.0, 0.1622], ["Si", 0.1667, 0.1667, 0.1622], ["Si", 0.3333, 0.5, 0.1622], ["Si", 0.5, 0.8333, 0.1622], ["Si", 0.5, 0.3333, 0.1622], ["Si", 0.6667, 0.6667, 0.1622], ["Si", 0.8333, 0.0, 0.1622], ["Si", 0.6667, 0.1667, 0.1622], ["Si", 0.8333, 0.5, 0.1622], ["Si", 0.0, 0.8333, 0.1622], ["Si", 0.0, 0.3333, 0.1622], ["C", 1.0, 0.5, 0.1756], ["C", 0.1667, 0.8333, 0.1756], ["C", 0.0, 0.0, 0.1756], ["C", 0.1667, 0.3333, 0.1756], ["C", 0.3333, 0.6667, 0.1756], ["C", 0.3333, 0.1667, 0.1756], ["C", 0.5, 0.5, 0.1756], ["C", 0.6667, 0.8333, 0.1756], ["C", 0.5, 1.0, 0.1756], ["C", 0.6667, 0.3333, 0.1756], ["C", 0.8333, 0.6667, 0.1756], ["C", 0.8333, 0.1667, 0.1756], ["Si", 1.0, 0.5, 0.2163], ["Si", 0.1667, 0.8333, 0.2163], ["Si", 0.0, 0.0, 0.2163], ["Si", 0.1667, 0.3333, 0.2163], ["Si", 0.3333, 0.6667, 0.2163], ["Si", 0.3333, 0.1667, 0.2163], ["Si", 0.5, 0.5, 0.2163], ["Si", 0.6667, 0.8333, 0.2163], ["Si", 0.5, 1.0, 0.2163], ["Si", 0.6667, 0.3333, 0.2163], ["Si", 0.8333, 0.6667, 0.2163], ["Si", 0.8333, 0.1667, 0.2163], ["C", 0.1667, 0.6667, 0.2298], ["C", 0.3333, 0.0, 0.2298], ["C", 0.1667, 0.1667, 0.2298], ["C", 0.3333, 0.5, 0.2298], ["C", 0.5, 0.8333, 0.2298], ["C", 0.5, 0.3333, 0.2298], ["C", 0.6667, 0.6667, 0.2298], ["C", 0.8333, 0.0, 0.2298], ["C", 0.6667, 0.1667, 0.2298], ["C", 0.8333, 0.5, 0.2298], ["C", 0.0, 0.8333, 0.2298], ["C", 0.0, 0.3333, 0.2298], ["H", 0.1667, 0.6667, 0.2528], ["H", 0.3333, 0.0, 0.2528], ["H", 0.1667, 0.1667, 0.2528], ["H", 0.3333, 0.5, 0.2528], ["H", 0.5, 0.8333, 0.2528], ["H", 0.5, 0.3333, 0.2528], ["H", 0.6667, 0.6667, 0.2528], ["H", 0.8333, 0.0, 0.2528], ["H", 0.6667, 0.1667, 0.2528], ["H", 0.8333, 0.5, 0.2528], ["H", 0.0, 0.8333, 0.2528], ["H", 0.0, 0.3333, 0.2528], ["O", 0.1103, 0.2951, 0.7138], ["O", 0.659, 0.4945, 0.9134], ["O", 0.5572, 0.9251, 0.7469], ["Si", 0.7327, 0.5122, 0.646], ["O", 0.6756, 0.9509, 0.7947], ["O", 0.8196, 0.6516, 0.6246], ["O", 0.653, 0.5526, 0.6714], ["O", 0.3366, 0.1971, 0.9644], ["O", 0.1318, 0.8899, 0.7275], ["O", 0.9412, 0.0721, 0.7817], ["O", 0.3892, 0.5692, 0.88], ["Si", 0.0178, 0.5605, 0.659], ["O", 0.0313, 0.5309, 0.6254], ["O", 0.3034, 0.4655, 0.6701], ["Si", 0.2976, 0.0224, 0.7932], ["O", 0.4884, 0.9767, 0.9669], ["Nb", 0.9697, 0.1004, 0.6966], ["Nb", 0.6208, 0.7688, 0.8056], ["O", 0.3315, 0.1488, 0.6223], ["O", 0.8755, 0.6916, 0.7098], ["O", 0.6802, 0.4236, 0.7163], ["O", 0.1654, 0.3229, 0.8761], ["Nb", 0.7551, 0.0604, 0.7573], ["O", 0.8127, 0.334, 0.9153], ["Si", 0.3345, 0.0083, 0.6354], ["Si", 0.8249, 0.9959, 0.6362], ["O", 0.3419, 0.0248, 0.6696], ["O", 0.3357, 0.3684, 0.919], ["O", 0.4877, 0.3332, 0.8687], ["Si", 0.337, 0.3425, 0.9527], ["O", 0.0267, 0.5117, 0.9656], ["O", 0.5951, 0.806, 0.9025], ["Si", 0.435, 0.2751, 0.7533], ["O", 0.8212, 0.8321, 0.8208], ["O", 0.3435, 0.8033, 0.9196], ["Si", 0.2665, 0.4432, 0.8989], ["O", 0.8164, 0.9802, 0.6705], ["O", 0.95, 0.5199, 0.7378], ["Si", 0.5499, 0.7004, 0.8748], ["O", 0.4794, 0.5003, 0.6231], ["Nb", 0.7664, 0.341, 0.7404], ["O", 0.6392, 0.1722, 0.871], ["Si", 0.7387, 0.2239, 0.9426], ["O", 0.1802, 0.5042, 0.9174], ["O", 0.547, 0.7659, 0.8432], ["O", 0.1921, 0.8623, 0.6232], ["Nb", 0.528, 0.8766, 0.9363], ["O", 0.4438, 0.4238, 0.7627], ["O", 0.8601, 0.0153, 0.7306], ["O", 0.3371, 0.6411, 0.6238], ["O", 0.3222, 0.0056, 0.877], ["O", 0.8189, 0.1361, 0.6232], ["Nb", 0.978, 0.0075, 0.9243], ["O", 0.4814, 0.4826, 0.9659], ["O", 0.9926, 0.0029, 0.9649], ["Si", 0.7048, 0.579, 0.7053], ["O", 0.4167, 0.1008, 0.8186], ["O", 0.0204, 0.2409, 0.6653], ["O", 0.0819, 0.4947, 0.6826], ["O", 0.4079, 0.0163, 0.7254], ["Si", 0.3338, 0.4944, 0.636], ["Nb", 0.1724, 0.6554, 0.9389], ["Si", 0.6363, 0.4749, 0.8783], ["O", 0.1468, 0.06, 0.9126], ["O", 0.9717, 0.0018, 0.6231], ["O", 0.3742, 0.243, 0.7198], ["O", 0.195, 0.3545, 0.6216], ["O", 0.3056, 0.144, 0.7713], ["O", 0.8674, 0.8051, 0.9132], ["O", 0.9228, 0.1169, 0.8997], ["Nb", 0.8427, 0.6335, 0.9271], ["O", 0.257, 0.7357, 0.7315], ["Nb", 0.2783, 0.0538, 0.7052], ["O", 0.4758, 0.6753, 0.7754], ["Nb", 0.9832, 0.0013, 0.8124], ["O", 0.6479, 0.8386, 0.9638], ["O", 0.3304, 0.9064, 0.7775], ["Si", 0.5536, 0.5945, 0.7587], ["O", 0.5819, 0.273, 0.7609], ["O", 0.8362, 0.1853, 0.9642], ["O", 0.1899, 0.3334, 0.966], ["O", 0.6851, 0.8519, 0.6227], ["Nb", 0.4564, 0.1429, 0.8582], ["Si", 0.1388, 0.3799, 0.6835], ["O", 0.9196, 0.3098, 0.8647], ["O", 0.6505, 0.6256, 0.8679], ["Si", 0.3867, 0.8833, 0.746], ["O", 0.0917, 0.7195, 0.6752], ["O", 0.0127, 0.6446, 0.9153], ["O", 0.6557, 0.3694, 0.6248], ["O", 0.1035, 0.0452, 0.6894], ["O", 0.6422, 0.0723, 0.9248], ["O", 0.7746, 0.4555, 0.8691], ["O", 0.607, 0.6258, 0.7253], ["O", 0.3377, 0.6751, 0.9655], ["O", 0.7579, 0.19, 0.7207], ["O", 0.9913, 0.1167, 0.8441], ["Si", 0.7887, 0.3165, 0.8802], ["Si", 0.9971, 0.2149, 0.871], ["O", 0.8464, 0.4847, 0.6644], ["O", 0.4764, 0.0043, 0.6233], ["O", 0.1627, 0.8037, 0.9643], ["O", 0.8049, 0.2395, 0.773], ["O", 0.137, 0.9588, 0.8075], ["Nb", 0.0621, 0.6976, 0.7162], ["O", 0.8285, 0.6534, 0.9658], ["O", 0.6747, 0.3052, 0.9633], ["O", 0.6887, 0.6583, 0.7814]]}, "definitions": "The barrier for holes is the channel's valence edge less the insulator's, and that for electrons is the insulator's conduction edge less the channel's. By our own rule, the glass's valence edge passes over one filled level for every 20 anions, which in oxides usually puts it 0.2 to 0.7 eV under the highest, and with nitrogen can put it further. Its conduction edge passes over up to as many empty levels that are spread over fewer than ten atoms.", "run_times": ["r²SCAN and HSE06 on the channel's crystal (8 atoms): 8 s on 16 vCPUs (Intel Xeon).", "melt, quench and vibrations of the glass with PET-MAD, 6 runs (112 atoms): 2,250 to 2,415 s each on 4 vCPUs (AMD EPYC).", "r²SCAN relaxation of the glass in the DFT code, 6 runs (112 atoms): 151 to 645 s each on 16 vCPUs (AMD EPYC, Intel Xeon).", "levels of the glass in the DFT code, once with HSE06 and twice with dielectric-dependent PBE0, 6 runs (112 atoms): 336 to 1,456 s each on 16 vCPUs (AMD EPYC, Intel Xeon).", "melt and quench of the insulator on the channel with PET-MAD, 10 runs (276 atoms): 1,371 to 2,962 s each on 16 vCPUs (AMD EPYC).", "r²SCAN relaxation of the stack in the DFT code, 10 runs (372 atoms): 212 to 426 s each on 16 vCPUs (Intel Xeon)."]}